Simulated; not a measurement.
{"formula": "EuCd2P2", "space_group": "P-3m1", "property": "cell", "units": {"volume": "Å³ per atom", "a": "Å", "c": "Å"}, "notes": ["A calculated cell leaves out zero-point and thermal expansion, unless its method names them.", "The starting structure is a calculated one from the Materials Project, with 5 atoms in the primitive cell.", "Each ground state has the lowest of a few collinear magnetic orders, which needn't be the real crystal's.", "A method without structure_from relaxed the crystal itself. Its time sums all of its runs on this crystal, with any search of magnetic orders. A method with structure_from starts from that ground state, whose runs its time leaves out, and so does one with relaxed_again_from, which then relaxes the crystal by its own method. Runs on elements and free atoms, which many crystals share, are mostly left out too. Machines differ, so like runs' times can differ severalfold. K-points are counted before symmetry."], "notes_on_several_methods": [{"methods": ["r²SCAN", "r²SCAN+D3", "r²SCAN+D4", "r²SCAN+rVV10"], "note": "r²SCAN can make the volume of a compound of divalent Eu 5% too small. It also binds trivalent Eu too weakly, by about 0.6 eV for each Eu atom beyond its usual error, in our test against measurement."}], "calculated": {"the local density approximation": [{"method": "LDA", "program": "our DFT code", "values": {"volume": 21.22, "a": 4.235, "c": 6.83}, "magnetic_order": "ferromagnetic", "vCPU_hours": 0.48, "longest_run": "Our DFT code, LDA single point (20 atoms, 144 k-points, spin-polarised, light settings): 22 s on 16 vCPUs (AMD EPYC)"}], "GGAs": [{"method": "AM05", "program": "VASP 6.6.1", "values": {"volume": 21.99, "a": 4.285, "c": 6.917}, "magnetic_order": "ferromagnetic, undecided"}, {"method": "BLYP", "program": "our DFT code", "values": {"volume": 25.11, "a": 4.453, "c": 7.311}, "magnetic_order": "ferromagnetic, undecided", "vCPU_hours": 0.26, "longest_run": "Our DFT code, BLYP single point with band energies (5 atoms, 900 k-points, bands at 237 k-points, spin-polarised): 20 s on 16 vCPUs (AMD EPYC)"}, {"method": "PBE", "program": "VASP 6.6.1", "values": {"volume": 23.28, "a": 4.36, "c": 7.073}, "magnetic_order": "ferromagnetic, undecided"}, {"method": "PBE", "program": "our DFT code", "values": {"volume": 23.34, "a": 4.359, "c": 7.091}, "magnetic_order": "ferromagnetic, undecided", "vCPU_hours": 0.37, "longest_run": "Our DFT code, PBE single point (5 atoms, 1,176 k-points, spin-polarised): 15 s on 4 vCPUs (AMD EPYC)"}, {"method": "PBEsol", "program": "our DFT code", "notes": ["PBEsol puts Eu's filled 4f levels too high, which narrows the gap of a compound of divalent Eu or closes it, and its volume can be 10% too small."], "values": {"volume": 21.99, "a": 4.281, "c": 6.928}, "magnetic_order": "ferromagnetic", "vCPU_hours": 0.39, "longest_run": "Our DFT code, PBEsol single point (5 atoms, 1,176 k-points, spin-polarised): 14 s on 4 vCPUs (AMD EPYC)"}, {"method": "PBEsol", "program": "VASP 6.6.1", "values": {"volume": 21.91, "a": 4.281, "c": 6.904}, "magnetic_order": "ferromagnetic, undecided"}, {"method": "revPBE", "program": "our DFT code", "values": {"volume": 24.05, "a": 4.396, "c": 7.186}, "magnetic_order": "ferromagnetic, undecided", "vCPU_hours": 0.28, "longest_run": "Our DFT code, revPBE single point (10 atoms, 484 k-points, spin-polarised): 19 s on 4 vCPUs (AMD EPYC)"}, {"method": "RPBE", "program": "our DFT code", "values": {"volume": 24.33, "a": 4.41, "c": 7.222}, "magnetic_order": "ferromagnetic, undecided", "vCPU_hours": 0.33, "longest_run": "Our DFT code, RPBE single point with band energies (5 atoms, 968 k-points, bands at 237 k-points, spin-polarised): 22 s on 16 vCPUs (Intel Xeon)"}], "GGAs with dispersion forces": [{"method": "BEEF-vdW", "program": "VASP 6.6.1", "values": {"volume": 23.99, "a": 4.39, "c": 7.188}, "magnetic_order": "ferromagnetic, undecided"}, {"method": "optB86b-vdW", "program": "VASP 6.6.1", "values": {"volume": 22.62, "a": 4.325, "c": 6.982}, "magnetic_order": "ferromagnetic, undecided"}, {"method": "optB88-vdW", "program": "VASP 6.6.1", "values": {"volume": 23.2, "a": 4.357, "c": 7.056}, "magnetic_order": "ferromagnetic, undecided"}, {"method": "PBE+D3", "program": "our DFT code", "values": {"volume": 22.2, "a": 4.296, "c": 6.947}, "magnetic_order": "ferromagnetic", "vCPU_hours": 0.38, "longest_run": "Our DFT code, PBE+D3 single point (5 atoms, 1,176 k-points, spin-polarised): 14 s on 4 vCPUs (AMD EPYC)"}, {"method": "rev-vdW-DF2", "program": "VASP 6.6.1", "values": {"volume": 22.73, "a": 4.331, "c": 6.996}, "magnetic_order": "ferromagnetic, undecided"}, {"method": "revPBE+D3", "program": "our DFT code", "values": {"volume": 21.83, "a": 4.274, "c": 6.899}, "magnetic_order": "ferromagnetic", "vCPU_hours": 0.42, "longest_run": "Our DFT code, revPBE+D3 single point (10 atoms, 256 k-points, spin-polarised, light settings): 17 s on 16 vCPUs (Intel Xeon)"}, {"method": "rVV10", "program": "VASP 6.6.1", "values": {"volume": 23.62, "a": 4.384, "c": 7.094}, "magnetic_order": "ferromagnetic, undecided"}, {"method": "vdW-DF-cx", "program": "VASP 6.6.1", "values": {"volume": 22.23, "a": 4.301, "c": 6.939}, "magnetic_order": "ferromagnetic, undecided"}, {"method": "vdW-DF2", "program": "VASP 6.6.1", "values": {"volume": 25.71, "a": 4.495, "c": 7.349}, "magnetic_order": "ferromagnetic, undecided"}, {"method": "vdW-DF3-opt2", "program": "VASP 6.6.1", "values": {"volume": 22.57, "a": 4.322, "c": 6.976}, "magnetic_order": "ferromagnetic, undecided"}], "meta-GGAs": [{"method": "LAK", "program": "VASP 6.6.1", "values": {"volume": 24.32, "a": 4.402, "c": 7.247}, "magnetic_order": "ferromagnetic, undecided"}, {"method": "r²SCAN", "program": "our DFT code", "values": {"volume": 23.15, "a": 4.335, "c": 7.112}, "magnetic_order": "ferromagnetic, undecided", "vCPU_hours": 0.54, "longest_run": "Our DFT code, r²SCAN single point (5 atoms, 972 k-points, spin-polarised): 32 s on 4 vCPUs (Intel Xeon)"}, {"method": "r²SCAN", "program": "VASP 6.6.1", "values": {"volume": 23.07, "a": 4.332, "c": 7.096}, "magnetic_order": "ferromagnetic, undecided"}, {"method": "r²SCAN+D3", "program": "our DFT code", "values": {"volume": 22.66, "a": 4.308, "c": 7.05}, "magnetic_order": "ferromagnetic, undecided", "vCPU_hours": 0.55, "longest_run": "Our DFT code, r²SCAN+D3 single point with band energies (5 atoms, 1,176 k-points, bands at 824 k-points, spin-polarised): 27 s on 16 vCPUs (AMD EPYC)"}, {"method": "r²SCAN+D4", "program": "our DFT code", "values": {"volume": 22.85, "a": 4.319, "c": 7.075}, "magnetic_order": "ferromagnetic, undecided", "vCPU_hours": 0.65, "longest_run": "Our DFT code, r²SCAN+D4 single point with band energies (5 atoms, 1,176 k-points, bands at 824 k-points, spin-polarised): 34 s on 16 vCPUs (AMD EPYC)"}, {"method": "r²SCAN+rVV10", "program": "our DFT code", "values": {"volume": 22.76, "a": 4.315, "c": 7.056}, "magnetic_order": "ferromagnetic, undecided", "vCPU_hours": 0.67, "longest_run": "Our DFT code, r²SCAN+rVV10 single point with band energies (5 atoms, 1,176 k-points, bands at 824 k-points, spin-polarised): 24 s on 16 vCPUs (AMD EPYC)"}], "hybrid functionals": [{"method": "B3LYP", "program": "our DFT code", "values": {"volume": 24.76, "a": 4.41, "c": 7.351}, "magnetic_order": "ferromagnetic, undecided", "vCPU_hours": 3.7, "longest_run": "Our DFT code, B3LYP relaxation (10 atoms, 72 k-points, spin-polarised, 6 steps): 4.8 min on 16 vCPUs (Intel Xeon)"}, {"method": "HSE06", "program": "our DFT code", "values": {"volume": 23.55, "a": 4.344, "c": 7.202}, "magnetic_order": "ferromagnetic, undecided", "vCPU_hours": 2.5, "longest_run": "Our DFT code, HSE06 relaxation (10 atoms, 72 k-points, spin-polarised, 5 steps): 85 s on 16 vCPUs (AMD EPYC)"}, {"method": "HSE06+D3", "program": "our DFT code", "values": {"volume": 22.18, "a": 4.27, "c": 7.024}, "magnetic_order": "ferromagnetic, undecided", "vCPU_hours": 3.2, "longest_run": "Our DFT code, HSE06+D3 relaxation (10 atoms, 72 k-points, spin-polarised, 5 steps): 3.6 min on 16 vCPUs (Intel Xeon)"}, {"method": "HSEsol", "program": "our DFT code", "values": {"volume": 22.67, "a": 4.296, "c": 7.092}, "magnetic_order": "ferromagnetic, undecided", "vCPU_hours": 5.6, "longest_run": "Our DFT code, HSEsol relaxation (10 atoms, 72 k-points, spin-polarised, 5 steps): 5.0 min on 16 vCPUs (AMD EPYC)"}, {"method": "PBE0", "program": "our DFT code", "values": {"volume": 23.49, "a": 4.341, "c": 7.196}, "magnetic_order": "ferromagnetic, undecided", "vCPU_hours": 2.6, "longest_run": "Our DFT code, PBE0 single point (10 atoms, 72 k-points, spin-polarised): 2.5 min on 16 vCPUs (AMD EPYC)"}, {"method": "r²SCAN0", "program": "our DFT code", "values": {"volume": 23.43, "a": 4.333, "c": 7.206}, "magnetic_order": "ferromagnetic, undecided", "vCPU_hours": 3.2, "longest_run": "Our DFT code, r²SCAN0 relaxation (5 atoms, 144 k-points, spin-polarised, 5 steps): 2.9 min on 16 vCPUs (Intel Xeon)"}, {"method": "r²SCANh", "program": "our DFT code", "values": {"volume": 23.28, "a": 4.332, "c": 7.164}, "magnetic_order": "ferromagnetic, undecided", "vCPU_hours": 3.1, "longest_run": "Our DFT code, r²SCANh single point (10 atoms, 72 k-points, spin-polarised): 1.8 min on 16 vCPUs (AMD EPYC)"}]}, "without_a_value": [{"methods": ["r²SCAN in ABINIT"], "why": "It gave no result. The electrons did not reach self-consistency."}, {"methods": ["SCAN in VASP"], "why": "Our set-up doesn't run it."}, {"methods": ["revTPSS in VASP"], "why": "Our set-up doesn't run it."}, {"methods": ["MS2 in VASP"], "why": "Our set-up doesn't run it."}, {"methods": ["r²SCAN-L in VASP"], "why": "Our set-up doesn't run it."}, {"methods": ["OFR2 in VASP"], "why": "Our set-up doesn't run it."}]}